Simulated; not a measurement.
{"formula": "TiSi2", "space_group": "Fddd", "property": "core-level binding energy in X-ray photoemission", "of": {"line": "Ti 2p3/2"}, "method": {"name": "HSE06 without the valence electrons' spin–orbit coupling, with a core electron lifted to the Fermi level on one atom in a supercell of 24 atoms, and the valence electrons relaxed (ΔSCF)", "program": "dft", "known_error": "In our tests without moments, this calculation in HSE06 missed 25 measured lines of B to Ti by 0.45 eV on average, mostly on the low side."}, "notes": ["The energies are the calculation's own, with no measured line to set their scale. In the supercell, the DFT code's search for a lower state of the electrons was off. Satellites, vibrations and surfaces are left out.", "The remaining notes are on the crystal's structure and ground state.", "A real form can lie above another if it is made at high pressure or temperature. DFT can also misrank two forms, as r²SCAN puts rutile above anatase, and hcp Co above bcc."], "values": {"binding_energy_from_the_fermi_level_eV": 453.42, "counted_from": "the Fermi level"}, "structure": {"origin_choice": 2, "cell": {"a": 4.777, "b": 8.229, "c": 8.523}, "sites": [["Ti", "8a", 0.125, 0.125, 0.125], ["Si", "16f", 0.125, 0.4624, 0.125]], "relaxed_in": "r²SCAN", "starting_structure": "a measured one from the Crystallography Open Database"}, "ground_state": {"method": "r²SCAN", "program": "dft", "energy_above_hull_meV_per_atom": 23, "magnetic_order": "none"}, "notes_on_the_results": {"notes": ["The same calculation in plain r²SCAN gives 456.12 eV. Part of that difference is the core's own, and alike in all of the element's crystals.", "The remaining notes are on the crystal's structure and ground state.", "The crystal lies 23 meV per atom above another structure of this formula, one from the Materials Project in space group Cmcm."]}, "run_times": {"this_property": ["HSE06 single point (6 atoms, 256 k-points): 35 s on 16 vCPUs (AMD EPYC).", "HSE06 ΔSCF core-level binding energy from a ground state and a spin-polarised core-hole run (24 atoms, 4×4×4 k-mesh): 7.2 min on 16 vCPUs (AMD EPYC).", "r²SCAN single point (6 atoms, 256 k-points): 5 s on 4 vCPUs (AMD EPYC).", "r²SCAN ΔSCF core-level binding energy from a ground state and a spin-polarised core-hole run (24 atoms, 4×4×4 k-mesh): 18 s on 16 vCPUs (AMD EPYC).", "Together these used 2.2 vCPU-hours."]}}